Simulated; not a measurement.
{"formula": "Bi2TeS5", "space_group": "Cmcm", "property": "electric field gradients and quadrupole couplings", "method": {"name": "r²SCAN+rVV10", "program": "dft", "known_error": "In our tests on 74 crystals, 83 quadrupole couplings of various elements lay typically 10% from the measured ones, and within 25% four times in five, though small ones can be far off."}, "notes": ["The gradients are for atoms at rest. Vzz is the tensor's principal value of largest size. A coupling is the size of eQVzz/h, for the isotope's tabulated quadrupole moment Q (Stone, IAEA, INDC(NDS)-0833, 2021, and for Bi arXiv:2503.19488). A site's number counts its element's sites in the structure's order. The gradients are calculated with harder PAW data than usual, which can change the gradients at elements other than Bi by about a tenth.", "Spin–orbit coupling is left out, which can move the gradients at and beside Bi and Te. In our tests it moved some heavy elements' by next to nothing, and Bi's in Bi₂Se₃ by over half.", "The remaining notes are on the crystal's structure and ground state.", "The ground state's two gaps alone don't show whether spin–orbit coupling has inverted the bands.", "Without spin–orbit coupling, the gap in r²SCAN+rVV10 of a compound of Pb, Bi or Po can be far wider than the real one, as it is in PbTe and Bi₂Te₃."], "structure": {"cell": {"a": 5.502, "b": 13.951, "c": 12.69}, "sites": [["Bi", "8f", 0, 0.1678, 0.0675], ["Te", "4c", 0, 0.8341, 0.25], ["S", "4c", 0, 0.2904, 0.25], ["S", "8f", 0, 0.0522, 0.6133], ["S", "8f", 0, 0.3144, 0.5579]], "relaxed_in": "r²SCAN+rVV10", "starting_structure": "a calculated one from the Alexandria database"}, "values": {"sites": {"Bi": {"Vzz_1e21_V_per_m2": -24.1, "asymmetry": 0.12, "Vzz_axis": "towards a neighbouring S", "isotope": "209Bi", "quadrupole_coupling_size_MHz": 246, "highest_NQR_line_MHz": 40.9}, "Te": {"Vzz_1e21_V_per_m2": -23.0, "asymmetry": 0.42}, "S1": {"Vzz_1e21_V_per_m2": 12.0, "asymmetry": 0.2, "isotope": "33S", "quadrupole_coupling_size_MHz": 20.1, "highest_NQR_line_MHz": 10.1}, "S2": {"Vzz_1e21_V_per_m2": 17.5, "asymmetry": 0.51, "isotope": "33S", "quadrupole_coupling_size_MHz": 29.4, "highest_NQR_line_MHz": 15.3}, "S3": {"Vzz_1e21_V_per_m2": -10.6, "asymmetry": 0.06, "isotope": "33S", "quadrupole_coupling_size_MHz": 17.9, "highest_NQR_line_MHz": 8.94}}}, "ground_state": {"method": "r²SCAN+rVV10", "program": "dft", "energy_above_hull_meV_per_atom": 122, "magnetic_order": "none"}, "notes_on_the_results": {"notes": ["Among the atoms of Bi, Vzz lies along 2 different directions.", "By Löwdin's projections, Bi's p orbital along the axis of Vzz holds 0.74 electrons, and the two across it 0.71 each on average. These counts move charge from anions to cations, so they compare only between sites with like neighbours, and to about 0.03 electron. In our tests an imbalance of under 0.2 electron followed the gradient poorly."]}, "run_times": {"this_property": ["r²SCAN+rVV10 single point with electric field gradients (16 atoms, 80 k-points, 800 eV cutoff): 25 s on 16 vCPUs (AMD EPYC).", "r²SCAN+rVV10 single point (16 atoms, 80 k-points): 21 s on 16 vCPUs (Intel Xeon).", "Together these used 12 vCPU-minutes."]}}